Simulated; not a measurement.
{"formula": "Ba4PtTi2O10", "space_group": "Cmce", "property": "point defect", "of": {"defect": "Pt on Ti's site"}, "method": {"name": "r²SCAN supercell at one k-point, searched from several starting structures in PBEsol, corrected for its size, and set against HSE06's band edges", "program": "VASP 6.6.1, with our DFT code for the band edges and the permittivity, and pydefect 0.10.1 for the correction"}, "notes": ["Charges from +2 to −2 were calculated, in a supercell of 102 atoms whose images lie 11.0 Å apart. There, at one mean-value k-point, away from Γ, VASP relaxed 17 defect structures with PBEsol, and then, with r²SCAN, the best at each charge that the defect held. A relaxation stops, often at its first step in the second functional, once it is predicted to gain under 4 meV more in the first or 8 meV in the second, and that gain is counted. One that runs out of steps may have up to 50 meV left. The size correction (after Kumagai and Oba) uses a static permittivity of 17 to 35 by axis.", "Where Pt has a partly filled d or f shell, its levels are less sure, since r²SCAN misplaces such a shell.", "O₂ is taken as no richer than at 1000 K and 1 bar, and all else is at 0 K.", "The remaining notes are on the crystal's structure and ground state.", "In our tests on compounds of Rh, Ir, Pd, Pt or Au with oxygen or a halogen, the gap in r²SCAN was typically 30 to 50% narrower than HSE06's, which may itself be too wide.", "With spin–orbit coupling a gap in r²SCAN is usually too narrow, so it needn't be nearer the real one than the gap without."], "caution": "Some of these results are doubtful; see the notes after them.", "structure": {"cell": {"a": 5.786, "b": 13.403, "c": 13.134}, "sites": [["Ba", "8f", 0, 0.0306, 0.3593], ["Ba", "8f", 0, 0.2346, 0.1049], ["Pt", "4a", 0, 0, 0], ["Ti", "8f", 0, 0.1368, 0.8444], ["O", "8e", 0.25, 0.3767, 0.25], ["O", "8f", 0, 0.0352, 0.151], ["O", "8f", 0, 0.2302, 0.351], ["O", "16g", 0.2251, 0.1095, 0.9615]], "relaxed_in": "r²SCAN", "starting_structure": "a calculated one from the Materials Project"}, "values": {"host_band_gap_eV": 3.71, "stable_charges": [0], "further_charges_may_be_stable": true, "transition_levels": [], "formation_energy_with_fermi_level_at_valence_band_top_eV": {"0": 0.0}, "formation_energy_with_fermi_level_in_mid_gap_eV": 0.0, "growth_for_these_energies": {"favours_the_defect": "most", "chemical_potentials_from_elements_at_0_K_eV": {"Pt": -0.68, "Ti": -9.3}, "in_equilibrium_with": ["O₂ gas at 1000 K and 1 bar", "solid Ba₄Pt₃O₉ from the Materials Project"]}, "opposite_growth": {"chemical_potentials_from_elements_at_0_K_eV": {"Pt": 0.0, "Ti": -7.87}, "in_equilibrium_with": ["solid Ba₂TiO₄ from the Materials Project", "solid BaTiO₃ from the Materials Project"], "adds_to_formation_energy_eV": 0.75}}, "ground_state": {"method": "r²SCAN", "program": "our DFT code", "energy_above_hull_meV_per_atom": 0, "magnetic_order": "none"}, "notes_on_the_results": {"notes": ["Aligned by the mean electrostatic potential, HSE06's valence-band top lies 0.85 eV below r²SCAN's, and its conduction-band bottom 0.46 eV above r²SCAN's, whose gap is 2.40 eV with the supercell's settings. These values leave out spin–orbit coupling, which narrows the ground state's gap by 0.11 eV. Unless it is said below, a deep level stays put while those edges move, so its depth changes by that edge's shift.", "At a charge of 0, it has 6 O at 1.99 to 2.11 Å, where Ti had 6 O at 1.78 to 2.31 Å. At a charge of −2, it has 6 O at 1.99 to 2.13 Å, where Ti had 6 O at 1.78 to 2.31 Å, and one O atom has moved 0.8 Å away from the defect's site. At a charge of +1 the defect has the localised hole. 44% of its orbital is on one Pt, with 36% in all on two O nearby. The Pt's 6 bonds to O, of 1.99 to 2.11 Å, shorten by between 0.00 and 0.09 Å.", "The following capture's numbers are only for information, and aren't settled, since the energy of one of its two charges isn't. At a charge of −2 the defect can capture a hole from the valence-band top, which frees 2.70 eV. The atoms then move, by 4.6 amu^½ Å in mass-weighted distance, and give 1.23 eV to phonons, so the emission peaks at 1.48 eV. Of that relaxation, 0.25 eV is the correction for the cell's size, mostly for the ions' polarisation beyond it. The motion and its forces are only those within the cell. By the forces that set off that motion, the phonons' mean energy is 42 meV, and so the Huang–Rhys factor is 29. That makes the band 0.54 eV wide at half its height in the cold, and 0.65 eV at 300 K. The two states' parabolas cross 0.44 eV up, which is the classical barrier to capture without light. Any error in HSE06's gap passes into these energies. This capture is at the level (−1/−2), 2.70 eV above the valence-band top and 1.00 eV below the conduction-band bottom. That isn't among the levels above, since the state at a charge of −1 misses being stable by 0.10 eV where it comes nearest. In that state, with one unpaired electron and 56% of the atoms' spin on one Pt, it has 6 O at 1.99 to 2.12 Å, where Ti had 6 O at 1.78 to 2.31 Å. Stiff modes rule the phonons' mean energy, so the Huang–Rhys factor is a lower bound. This isn't the light of a transition within Pt's own d or f shells, which wasn't calculated. The hole is taken from its band's edge, though by this method it first traps itself in this crystal, by 0.55 eV, which would lower the zero-phonon line by as much. In our tests in GaN, this method's emission peaks were 0.15 to 0.9 eV too low.", "The last two electrons at a charge of −2 were also put into the perfect crystal, with their distortion, and relaxed as the defect was. Their level there is 2.87 eV above the valence-band top. The defect's own level can't be set directly against that, since its size correction puts the whole charge at the guest. With the guest and the pair corrected as two point charges instead, the defect binds each electron 0.04 eV more deeply than the perfect crystal does. The crystal may also hold a deeper pair of another kind, which wasn't sought.", "At a charge of −2 the last two electrons are bound hardly more deeply, if at all, than a pair that the perfect crystal holds by itself. So they may well be the host's, and that charge isn't counted. A hole traps itself beside it by 0.55 eV, and in the perfect crystal by 0.55 eV, so the defect hardly binds it, and the energy and levels at a charge of +1 aren't counted. Whether a charge more negative than 0 is stable isn't known, since that turns on an energy that this method can't give.", "These numbers aren't settled, and are only for information. With the Fermi level at the valence-band top, the formation energy came out at −0.55 eV at a charge of +1, 2.91 eV at −1 and 5.61 eV at −2. A localised carrier's energy is from an orbital of the distorted cell without it, and moves with its band edge from r²SCAN to HSE06. Counted from the valence-band top, the runs put the level (+1/0) at 0.55 eV and the level (0/−2) at 2.81 eV.", "Each charge's spin was chosen at a k-point that splits degenerate levels, and in PBEsol unless another came close there, so a higher one may be the true one. An electron that might trap itself beside it wasn't sought. Only the nearest neighbours are listed, so longer bonds may be left out. In such a compound of Pt and Ti, HSE06's gap may be too wide as well as too narrow, and the levels' depths err with it. The edges' error also passes into the formation energies of charged states, and of those with a shallow or localised carrier.", "The remaining notes are on the crystal's structure and ground state.", "The ground state's band edges weren't searched for again with spin–orbit coupling, so its gap with that may be too wide."], "on_the_method": {"known_error": "This sort of defect wasn't checked systematically, but donors' levels deeper than 0.1 eV were 0.4 eV from measured ones on average, and anion vacancies' 0.6 eV; formation energies were 0.5 eV off for Schottky and Frenkel pairs, nearly all in halides, and a like calculation of neutral oxygen vacancies was 0.8 eV off."}}, "run_times": {"this_property": ["Our DFT code, HSE06 single point with band energies (34 atoms, 24 k-points, bands at 1 k-point): 3.3 min on 32 vCPUs (AMD EPYC).", "Our DFT code, r²SCAN single point with band energies (34 atoms, 75 k-points, bands at 4 k-points): 15 s on 16 vCPUs (AMD EPYC).", "Our DFT code, r²SCAN DFPT Γ-point phonons, permittivity and Born charges with their ground state (34 atoms, 30 k-points, further k-points of its own for the field's response): 3.3 min on 16 vCPUs (AMD EPYC).", "pydefect, finite-size charge corrections, 28 runs: 2 to 10 s each on 4 vCPUs (AMD EPYC), summing to 1.8 min.", "Its runs, timed or not, include those on the perfect crystal, and any on an element, but not those behind its hull of competing phases."]}}